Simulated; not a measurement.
{"step": "Si2Cl6* → SiCl2SiCl3* + Cl*", "covered_by": "Co(Cp)*, 3 in the cell, or 2.0 a nm²", "abbreviations": {"Cp": "cyclopentadienyl, C5H5"}, "face": "CoSi₂(111)", "about": "Part of a network of reactions for the thermal atomic layer deposition of CoSi2 on itself. The slab was cut from the crystal at rev-vdW-DF2's lattice (a = 5.349 Å), and is 10.7 Å thick, with its lowest 50% of atoms held and Si outermost. In rev-vdW-DF2 it had the lowest surface energy of 18 endings of 9 low-index faces that aren't polar, each in its smallest cell, at chemical potentials midway between those of the film's equilibria with its two neighbouring solids. In rev-vdW-DF2's tests of this slab with Cl, CO and an adatom, a finer k-mesh than the energies' moved an energy of adsorption by up to 0.02 eV (1.6%), a wider cell (where the site was the same) by 0.01 eV (1.2%), and more held layers by 0.09 eV (7.5%), where the percentages are of those energies' mean size.", "method": "Plane-wave PAW DFT in our DFT code. rev-vdW-DF2 made the structures and vibrations, from starts that learned potentials proposed, and r²SCAN+rVV10, optB88-vdW and RPBE are single points on those structures. optB88-vdW is close kin to rev-vdW-DF2, so their agreement shows little. RPBE has no dispersion, so it binds large fragments too weakly, to the slab and to each other. A star marks what is adsorbed. Energies are electronic, with no zero-point energy unless they say so. PET-MAD ran with D3 dispersion. The slab is Co48Si96, with its lowest 72 atoms held, in a cell of 1.49 nm² by 30 Å, with a dipole correction. Its k-mesh is 2×2 shifted for structures and 3×3 shifted for energies, which are extrapolated from a Gaussian smearing of 0.2 eV. Each energy had a search for lower electronic states. rev-vdW-DF2's also tested for a magnet, and the other methods have spin only where it found one. In a bond or a structure the slab's atoms are marked (s) and the layer's (l), and z is from the slab's highest atom under the layer alone. Atoms count as bonded within 1.22 times the sum of their covalent radii plus 0.1 Å, and hollows of different stacking aren't told apart. Wavenumbers are with the slab held still, so by the reduced mass the stretch of a bond to one of its atoms is too low, by up to about half where that atom is much the lighter. The layer is held still too, so the stretch of a heavy atom's bond to one of its light atoms can be several times too low. The layer's copies are spectators, and whatever the equation names is added to them. Every structure has that same count, which stay whole on the slab but are arranged anew, and its energy is taken against the layer alone, as its own search arranged it, which needn't be the lowest way. What is added can squeeze the spectators into the rest of a small cell, which can cost more than on a wide face at this coverage. Only a metal atom that is added, bare or in a complex, may bond to spectators, and not if one of its ligands is their like. Any other bond to one counts as another species, and so as another step. Whether such a layer would form, or last at a process's temperature, isn't tested here. Each reactant and product is at its lowest found, in a cell of its own with the whole layer. But Si2Cl6* was sought by landing the free molecule, so a lower form may lie behind a barrier. A path may pass through such a form, and the values still count from the given one.", "the_layer_alone_in_rev-vdW-DF2": {"copies_by_their_bonds": {"Co to 3 Co and 4 Si": 3}}, "search": "The learned potential PET-MAD began 18 scans and 40 guesses with the bonds half made, tried tops in 80 further arrangements of the spectators, and refined the lowest. DFT tried 3 of its lowest paths, and a lower one may exist. Moves between sites, of the spectators too, are taken to be faster than the step.", "known_errors": ["Against 15 barriers of small molecules on Ru, Rh, Ir and NiAl, derived from measurements (three are those of functionals that match molecular beams, one of them RPBE), the mean absolute error was 0.41 eV (46% of the mean size) in rev-vdW-DF2, 0.50 (55%) in r²SCAN+rVV10, 0.35 (39%) in optB88-vdW and 0.16 (18%) in RPBE. On average rev-vdW-DF2 put the 7 from the gas 0.56 eV (77%) too low, the 5 splittings on the surface 0.29 eV (31%) too low and the 3 recombinations 0.28 eV (22%) too high. In rev-vdW-DF2, 29 differences between them of over 0.2 eV (0.87 on average) were 58% off, and 86% had the right sign. So rev-vdW-DF2 missed our pass mark (0.2 eV and 25%, with differences under 50% off and 85% right in sign). RPBE met it. Trends between faces are barely tested. No measured case had a halogen, a precursor or a large ligand, or was on Mo or a silicide.", "That check is of clean faces. Among spectators only two values were checked, water's binding among O on Ru and CO's barrier to burning among O on Rh (with 0.44 of a layer, against the measured 0.5), and the mean absolute error was 0.18 eV (20% of the mean size) in rev-vdW-DF2, 0.33 (37%) in r²SCAN+rVV10, 0.18 (21%) in optB88-vdW and 0.27 (30%) in RPBE. These are too few for a pass.", "A lower arrangement may exist. A fragment that is no step's reactant has seldom had such a start.", "Of 161 random states and tops on covered faces, a search twice as long from another seed found one lower by over 0.1 eV for 29 (18%), by 1.12 eV at most, and only a higher one for 25. It found one for 1 of the 2 that had none.", "In 14 random cases with no spin in the narrower cells, VASP's r²SCAN+rVV10 gave the saddles' heights over their two ends within 0.008 eV of this program's on average (1.0% of their mean size), and 0.04 eV at worst."], "outcome": "The top is a saddle that was converged on DFT's forces, with a negative curvature along its mode. DFT relaxations from its two sides gave the structures before and after it. Those could stop at 0.05 eV/Å, so either may be a shelf and no true minimum.", "top_above_the_reactants_eV": {"covered": {"rev-vdW-DF2": 0.81, "r²SCAN+rVV10": 1.12, "optB88-vdW": 0.79, "RPBE": 0.99, "range": "0.33 eV, 36% of their mean size (0.33 eV without RPBE)"}, "clean": {"rev-vdW-DF2": 0.85, "r²SCAN+rVV10": 0.83, "optB88-vdW": 0.93, "RPBE": 1.33}}, "top_above_the_free_molecule_eV": {"covered": {"rev-vdW-DF2": 0.2, "r²SCAN+rVV10": 0.55, "optB88-vdW": -0.1, "RPBE": 1.43, "range": "1.53 eV, 268% of their mean size (0.65 eV without RPBE)", "signs": "differ"}, "clean": {"rev-vdW-DF2": 0.36, "r²SCAN+rVV10": 0.32, "optB88-vdW": 0.28, "RPBE": 1.71}}, "top_above_the_products_eV": {"covered": {"rev-vdW-DF2": 2.42, "r²SCAN+rVV10": 2.89, "optB88-vdW": 2.35, "RPBE": 1.22, "range": "1.67 eV, 75% of their mean size (0.54 eV without RPBE)"}, "clean": {"rev-vdW-DF2": 1.77, "r²SCAN+rVV10": 1.92, "optB88-vdW": 1.71, "RPBE": 1.61}}, "reaction_energy_eV": {"covered": {"rev-vdW-DF2": -1.61, "r²SCAN+rVV10": -1.77, "optB88-vdW": -1.56, "RPBE": -0.23, "range": "1.54 eV, 119% of their mean size (0.21 eV without RPBE)", "signs": "agree"}, "clean": {"rev-vdW-DF2": -0.92, "r²SCAN+rVV10": -1.08, "optB88-vdW": -0.78, "RPBE": -0.27}}, "rates": {"about": "By transition-state theory, at kT/h over the highest in free energy of the top and the two sides, with no tunnelling, diffusion or count of equivalent paths. Where two fragments meet, a constant is per site, and is to be multiplied by both coverages. The adsorbate's atoms vibrate harmonically on a rigid slab, with imaginary modes and those under 50 cm⁻¹ raised to that, which understates the entropy of what is loosely bound. They leave out the layer's own vibrations and the entropy of its arrangements.", "°C": [200, 300, 400], "forward": {"rev-vdW-DF2_zero_point_change_to_the_top_eV": -0.06, "rev-vdW-DF2_prefactor_over_the_top_at_300_°C_per_s": "1.5e+13", "log10_rate_constant_per_s": {"rev-vdW-DF2": [5.1, 6.6, 7.6], "r²SCAN+rVV10": [1.8, 3.8, 5.3], "optB88-vdW": [5.3, 6.8, 7.8], "RPBE": [3.2, 5.0, 6.2], "range": [3.5, 3.0, 2.5], "range_without_RPBE": [3.5, 3.0, 2.5]}}, "backward": {"rev-vdW-DF2_zero_point_change_to_the_top_eV": -0.04, "rev-vdW-DF2_prefactor_over_the_top_at_300_°C_per_s": "2.0e+14", "log10_rate_constant_per_s": {"rev-vdW-DF2": [-11.2, -6.7, -3.5], "r²SCAN+rVV10": [-16.1, -10.8, -7.0], "optB88-vdW": [-10.4, -6.0, -3.0], "RPBE": [1.6, 3.9, 5.5], "range": [17.7, 14.7, 12.5], "range_without_RPBE": [5.7, 4.8, 4.0]}}, "from_the_gas": {"about": "Of an ideal gas that is trapped at every collision, and then either leaves or takes this step, on 15 sites a nm². It assumes a free way to where the path begins, which may be a ready hole in the layer, so the real chance may be orders of magnitude lower.", "collisions_per_site_and_s_at_10_Pa": [4900.0, 4500.0, 4100.0], "log10_chance_per_collision_if_the_way_in_is_free": {"rev-vdW-DF2": [-5.9, -5.3, -4.9], "r²SCAN+rVV10": [-9.6, -8.4, -7.5], "optB88-vdW": [-2.7, -2.7, -2.7], "RPBE": [-19.0, -16.1, -14.1], "range": [16.3, 13.4, 11.4], "range_without_RPBE": [6.9, 5.7, 4.8]}}}, "in_rev-vdW-DF2": {"apart": {"Si2Cl6*": "it lies clear of the slab", "Cl*": "Cl to 1 Si", "SiCl2SiCl3*": "Si to 1 Co and 2 Si"}, "along_the_path": {"before": {"eV_against_the_top_on_the_structures_mesh": -0.75, "parting_Si2–Cl4_Å": 2.05, "bonded": "it lies clear of the slab"}, "top": {"eV_against_the_top_on_the_structures_mesh": 0.0, "parting_Si2–Cl4_Å": 2.62, "bonded": "Cl to 1 Si"}, "after": {"eV_against_the_top_on_the_structures_mesh": -0.33, "parting_Si2–Cl4_Å": 4.77, "bonded": "Cl to 1 Si"}}, "at_the_top": {"bonds_to_the_slab_Å": {"Cl4–Si(s)": [2.33]}, "own_bonds_Å": {"Cl1–Si2": 2.13, "Si2–Cl3": 2.11, "Si2–Cl4": 2.62, "Si2–Si5": 2.39, "Si5–Cl6": 2.09, "Si5–Cl7": 2.08, "Si5–Cl8": 2.07}, "bader_charge_e": -0.89, "bader_charges_e": {"Cl1": -0.73, "Si2": 1.49, "Cl3": -0.71, "Cl4": -0.64, "Si5": 1.91, "Cl6": -0.75, "Cl7": -0.74, "Cl8": -0.72}, "work_function_eV": {"the_layer_alone": 3.47, "with_it": 4.72}, "wavenumbers_cm-1": "108i 17 20 24 28 39 44 58 65 75 90 111 124 128 165 176 177 218 313 420 472 500 512 547", "to_the_nearest_spectators_Å": ["Cl6–H(l) 2.77", "Cl1–H(l) 2.97", "Cl1–H(l) 3.00"], "structure_Å": "Cl1 0.00 0.00 4.33; Si2 1.13 1.74 4.78; Cl3 1.71 1.52 6.80; Cl4 2.12 2.25 2.41; Si5 -0.61 3.37 4.90; Cl6 -1.70 3.31 3.12; Cl7 0.23 5.28 4.99; Cl8 -1.97 3.23 6.46; Si(s) 2.18 2.32 0.09; H(l) -4.26 2.26 2.88; H(l) 2.22 -1.34 2.88; H(l) -1.19 -2.28 2.78"}}, "notes": ["Some of the clean face's values are from a cell of another width.", "In RPBE the reactant lies above the free molecule at this structure, so barriers and rates from that state mean little there."], "doubts": ["Some of these results are doubtful; see the notes after them."], "notes_on_the_results": {"doubts": ["Past the top one product has yet to bond to the surface. DFT didn't follow the rest of the way, so the barrier may be too low."]}, "run_times": ["a search for a fragment's layers with the learned potential PET-MAD (232 atoms): 5,628 s on 16 vCPUs (AMD EPYC).", "anneals by molecular dynamics, and relaxations with a learned potential, and not DFT (177 atoms): 134 s on one shared H100.", "relaxations with a learned potential, and not DFT (177 atoms): 2 s on one shared H100.", "rev-vdW-DF2 relaxation of a slab in our DFT code, 4 runs (177 atoms): 290 to 599 s each on 16 vCPUs (AMD EPYC).", "rev-vdW-DF2 single point on a slab in our DFT code, with a search for lower electronic states, 3 runs (177 to 185 atoms): 96 to 1,707 s each on 16 vCPUs (AMD EPYC, Intel Xeon).", "a search for a fragment's poses with the learned potential PET-MAD (152 atoms): 1,192 s on 16 vCPUs (Intel Xeon).", "a search for a step's saddles with the learned potential PET-MAD, 2 runs (152 to 185 atoms): 2,127 to 5,679 s each on 16 vCPUs (Intel Xeon).", "a search for a fragment's poses among spectators with the learned potential PET-MAD (185 atoms): 1,057 s on 16 vCPUs (Intel Xeon).", "rev-vdW-DF2 search for a saddle and its ends in our DFT code, with the learned potential PET-MAD choosing the steps (185 atoms): 6,093 s on 16 vCPUs (Intel Xeon).", "r²SCAN+rVV10 single point on a slab in our DFT code, with a search for lower electronic states, 2 runs (177 to 185 atoms): 376 to 466 s each on 16 vCPUs (AMD EPYC).", "optB88-vdW single point on a slab in our DFT code, with a search for lower electronic states, 2 runs (177 to 185 atoms): 115 to 205 s each on 16 vCPUs (AMD EPYC, Intel Xeon).", "RPBE single point on a slab in our DFT code, with a search for lower electronic states, 2 runs (177 to 185 atoms): 89 to 108 s each on 16 vCPUs (AMD EPYC).", "rev-vdW-DF2 force constants of an adsorbate by finite differences in our DFT code, 2 runs (185 atoms): 1,437 to 1,485 s each on 16 vCPUs (Intel Xeon)."]}